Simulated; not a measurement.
{"formula": "KZnMoF6", "space_group": "Imma", "property": "refractive index and optical absorption", "method": {"name": "r²SCAN+U by independent particles, moved to HSE06's gap, without excitons, local fields, phonons or spin–orbit coupling", "program": "dft", "known_error": "We have no test on magnets, and in our tests on 54 other crystals with direct gaps over 1.2 eV, it missed the refractive index measured below the gap by 3% on average."}, "notes": ["In a magnet one shift for all transitions is crude, and those within an ion's own shell, which colour many such crystals, are missing.", "The onsets share the error of HSE06's gap. In our one test on a magnet of a 4d or 5d metal HSE06's gap was about 2 eV wider than the measured one, and in 44 magnetic insulators of 3d metals it missed by 0.7 eV on average.", "The remaining notes are on the crystal's structure and ground state.", "The gap in r²SCAN+U may be too narrow, but a U on Mo or W can also open a gap in a crystal that is really a metal.", "r²SCAN+U can choose the wrong magnetic order, or give one to a crystal that really has none."], "caution": "Some of these results are doubtful; see the notes after them.", "values": {"refractive_index_at_long_wavelengths": 1.48, "electronic_permittivity": 2.2, "refractive_index_at_589_nm": 1.49, "refractive_index_at_589_nm_by_polarisation": {"along a": 1.51, "along b": 1.49, "along c": 1.49}, "birefringence_at_long_wavelengths": 0.021, "birefringence_at_589_nm": 0.021, "abbe_number": 55, "onset_of_direct_absorption_at_1_per_μm_eV": 5.1, "onset_above_band_gap_eV": 1.06, "onset_of_direct_absorption_at_10_per_μm_eV": 6.74, "direct_absorption_at_589_nm_per_μm": 0, "efficiency_of_an_ideal_solar_cell_0.5_μm_thick_by_direct_absorption_percent": 0.0}, "structure": {"cell": {"a": 7.34, "b": 7.592, "c": 10.773}, "sites": [["K", "4e", 0, 0.25, 0.5471], ["Zn", "4c", 0.25, 0.25, 0.25], ["Mo", "4a", 0, 0, 0], ["F", "4e", 0, 0.25, 0.3036], ["F", "4e", 0, 0.25, 0.921], ["F", "16j", 0.2147, 0.0609, 0.115]], "relaxed_in": "r²SCAN+U (U = 2.7 eV on Mo)", "starting_structure": "a calculated one from the Alexandria database"}, "ground_state": {"method": "r²SCAN+U", "program": "dft", "energy_above_hull_meV_per_atom": 39, "magnetic_order": "antiferromagnetic"}, "notes_on_the_results": {"notes": ["Every transition is moved up by 0.01 eV, which makes the least direct gap 4.06 eV, as in HSE06. That is also its band gap, to within 0.02 eV.", "The transition across r²SCAN+U's least direct gap, at Γ, is forbidden or nearly so: its Kane energy 2|p|²/m is under 0.01 eV. No transition at that point up to 3.0 eV higher has a mean Kane energy of 1 eV.", "Direct absorption that is under 1 per μm, but can still matter in a thick piece, begins at the least direct gap of 4.06 eV.", "Some polarisation reaches 1 per μm at 4.96 eV, but from 5.75 to 6.21 eV none does, and only at 6.30 eV do they all. By axis, it is first reached at 6.22 eV along a, 4.96 eV along b and 6.30 eV along c. In between, the strongest absorption falls back to 0.51 per μm, at 5.84 eV.", "Up to 11 eV, the mean ε₂, smoothed by 0.1 eV, has peaks of 0.17 at 5.2 eV, 2.1 at 8.8 eV and 2.3 at 9.9 eV.", "A weaker band lies below the main absorption, and the onset at 1 per μm may be either's."]}, "run_times": {"this_property": ["HSE06 single point with band energies (18 atoms, 16 k-points, bands at 3 k-points, spin-polarised): 28 s on 16 vCPUs (AMD EPYC).", "PBEsol+U single point (18 atoms, 2×2×2 k-mesh, spin-polarised): 11 s on 4 vCPUs (Intel Xeon).", "HSE06 single point (18 atoms, 16 k-points, spin-polarised): 11 s on 16 vCPUs (AMD EPYC).", "r²SCAN+U single point with independent-particle optics (18 atoms, 5×5×5 k-mesh, 148 bands, k·p interpolation between the k-points, spin-polarised): 42 s on 16 vCPUs (Intel Xeon).", "r²SCAN+U single point with independent-particle optics (18 atoms, 5×5×5 k-mesh, 1 k-point for the optics, 44 empty bands, spin-polarised): 19 s on 16 vCPUs (AMD EPYC).", "Together these used 27 vCPU-minutes."]}}